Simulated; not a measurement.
{"formula": "MgZrAu4", "space_group": "Cmmm", "property": "Mössbauer parameters", "of": {"nucleus": "197Au"}, "method": {"name": "r²SCAN", "program": "dft", "known_error": "Those of linear gold(I) were 11 to 38% too small, and those of square-planar gold(III) up to 1.9 mm/s off, most of all where the measured one is near zero."}, "notes": ["Spin–orbit coupling is left out, which can move the gradients at and beside Au. In our tests it moved some heavy elements' by next to nothing, and Bi's in Bi₂Se₃ by over half.", "The line was fitted to shifts from −1.47 to +2.45 mm/s, so one outside that range may be further off."], "caution": "The crystal's structure or ground state is in some doubt; see the notes after the results.", "values": {"sites": {"Au1": {"isomer_shift_mm_per_s": null, "quadrupole_splitting_mm_per_s": -1.21, "Vzz_1e21_V_per_m2": -11.3, "asymmetry": 0.31, "Vzz_axis": "along b (along its bonds to Au and Mg)"}, "Au2": {"isomer_shift_mm_per_s": null, "quadrupole_splitting_mm_per_s": -1.75, "Vzz_1e21_V_per_m2": -16.4, "asymmetry": 0.18, "Vzz_axis": "along b (along its bonds to Au and Zr)"}}}, "structure": {"cell": {"a": 4.976, "b": 8.74, "c": 5.001}, "sites": [["Mg", "2a", 0, 0, 0], ["Zr", "2c", 0.5, 0, 0.5], ["Au", "4i", 0, 0.3364, 0], ["Au", "4j", 0, 0.1639, 0.5]], "relaxed_in": "r²SCAN", "starting_structure": "a guess, made by putting other elements into another crystal's structure, and relaxing or resizing it with learned potentials"}, "ground_state": {"method": "r²SCAN", "program": "dft", "energy_above_hull_meV_per_atom": 0, "magnetic_order": "none"}, "notes_on_the_results": {"notes": ["The parameters are for atoms at rest. Velocities are for the γ ray of 77.3 keV. The splitting has the sign of eQVzz, for the ground level's tabulated quadrupole moment Q of +547 mb (Stone, IAEA, INDC(NDS)-0833, 2021). A site's number counts its element's sites in the structure's order.", "At Au1 the isomer shift comes out as +3.19 mm/s.", "At Au2 the isomer shift comes out as +3.72 mm/s.", "By Löwdin's projections in the DFT code, Au1's d orbitals hold 9.71 electrons, and dxy + dx²−y² − (dxz + dyz)/2 − dz² is 0.00, with z along the axis of Vzz; Au2's d orbitals hold 9.65 electrons, and dxy + dx²−y² − (dxz + dyz)/2 − dz² is +0.04, with z along the axis of Vzz. These counts move charge from anions to cations, so they compare only between sites with like neighbours, and to about 0.03 electron. A positive imbalance makes Vzz more positive, but uneven p orbitals, which aren't counted, often outweigh it.", "The isomer shift is against a source in Pt, from the density at the nucleus by a straight line that is fitted to the measured shifts of 12 sites. It misses those by nearly a fifth of their range, so the shift isn't given as a value.", "The remaining notes are on the crystal's structure and ground state.", "Learned potentials relaxed some other structures of this formula and put them higher, and DFT didn't calculate them, so one may still be lower."]}, "run_times": {"this_property": ["r²SCAN single point with electric field gradients (6 atoms, 3,888 k-points): 2.7 min on 4 vCPUs (Intel Xeon).", "r²SCAN single point with electric field gradients on a coarser k-mesh as a check (6 atoms, 1,944 k-points): 24 s on 4 vCPUs (Intel Xeon).", "r²SCAN single point (6 atoms, 800 k-points): 23 s on 4 vCPUs (AMD EPYC).", "Together these used 14 vCPU-minutes."]}}